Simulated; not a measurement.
{"formula": "Cs2Mn3Se4", "space_group": "Ibam", "property": "refractive index and optical absorption", "method": {"name": "r²SCAN+rVV10 by independent particles, moved to HSE06's gap, without excitons, local fields, phonons or spin–orbit coupling", "program": "dft", "known_error": "We have no test on magnets, and in our tests on 54 other crystals with direct gaps over 1.2 eV, it missed the refractive index measured below the gap by 3% on average."}, "notes": ["In a magnet one shift for all transitions is crude, and those within an ion's own shell, which colour many such crystals, are missing.", "The onsets share the error of HSE06's gap. In our tests on eight chalcogenides of divalent manganese, HSE06 missed the measured gap by 0.3 eV on average, and was about 1 eV too narrow in the one oxide.", "The remaining notes are on the crystal's structure and ground state.", "Without a U, the gap in r²SCAN+rVV10 of a compound with moments on an open d shell can be several times too narrow.", "r²SCAN+rVV10 can choose the wrong magnetic order, or give one to a crystal that really has none."], "structure": {"cell": {"a": 6.028, "b": 11.869, "c": 14.532}, "sites": [["Cs", "8j", 0.2339, 0.3793, 0], ["Mn", "4a", 0, 0, 0.25], ["Mn", "8g", 0, 0.2599, 0.25], ["Se", "16k", 0.2301, 0.1312, 0.1508]], "relaxed_in": "r²SCAN+rVV10", "starting_structure": "a calculated one from the Materials Project"}, "values": {"refractive_index_at_long_wavelengths": 2.18, "electronic_permittivity": 4.75, "refractive_index_at_589_nm": 2.29, "refractive_index_at_589_nm_by_polarisation": {"along a": 2.32, "along b": 2.31, "along c": 2.22}, "birefringence_at_long_wavelengths": 0.071, "birefringence_at_589_nm": 0.091, "abbe_number": 15, "onset_of_direct_absorption_at_1_per_μm_eV": 3.45, "onset_above_band_gap_eV": 0.16, "onset_of_direct_absorption_at_10_per_μm_eV": 3.89, "direct_absorption_at_589_nm_per_μm": 0, "efficiency_of_an_ideal_solar_cell_0.5_μm_thick_by_direct_absorption_percent": 1.5}, "ground_state": {"method": "r²SCAN+rVV10", "program": "dft", "energy_above_hull_meV_per_atom": 0, "magnetic_order": "antiferromagnetic"}, "notes_on_the_results": {"notes": ["Every transition is moved up by 1.06 eV, which makes the least direct gap 3.36 eV, as in HSE06. The band gap in HSE06 is 3.29 eV, and without phonons nothing is absorbed between the two.", "The transition across r²SCAN+rVV10's least direct gap, at Γ, is weak: its Kane energy 2|p|²/m is 0.15 eV, as a mean over polarisations (0.45 along a, 0.00 along b and 0.00 along c). The first transition at that point whose mean Kane energy is 1 eV or more lies 0.66 eV higher.", "Some polarisation reaches 1 per μm at 3.38 eV, and at 3.52 eV all of them do, a spread of 0.14 eV. By axis, it is first reached at 3.38 eV along a, 3.49 eV along b and 3.52 eV along c.", "Up to 10 eV, the mean ε₂, smoothed, has peaks of 5.0 at 5.2 eV and 5.8 at 7.7 eV."]}, "run_times": {"this_property": ["HSE06 single point with band energies (18 atoms, 24 k-points, bands at 1 k-point, spin-polarised): 1.8 min on 32 vCPUs (AMD EPYC).", "r²SCAN+rVV10 single point with independent-particle optics, 2 runs (18 atoms, 80 k-points, spin-polarised): 86 s (1 k-point for the optics, 64 empty bands) and 59 min (122 empty bands) on 16 vCPUs (AMD EPYC).", "Together these used 17 vCPU-hours."]}}